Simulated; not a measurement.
{"formula": "Cu2PtGa", "space_group": "P2_1/m", "property": "orbital make-up of the electronic states", "method": {"name": "r²SCAN, with Löwdin's projections of the states", "program": "our DFT code", "known_error": "In our tests on 61 crystals, our DFT code and VASP agreed within 0.05 eV on a centre and 1 point on a share nine times in ten, but another choice of orbitals often changes a share by 10 to 60% of itself, and typically moves a centre by 0.1 eV, or by 0.3 for an early metal's d and 0.7 for a metal's p."}, "notes": ["Our DFT code projects the states on free atoms' orbitals, made orthogonal by Löwdin's method, and our own script averages over energy, so counts and shares are approximate.", "A shell's centre is the mean energy of the middle 80% of its filled states, over all its element's atoms, and its marks are the means around their 10% and 90% points. Its count includes its share of the bonds, so a formally empty shell has one too.", "Energies are from the Fermi level, and states are counted down to −12 eV, or −17 for Ga 4s and Ga 4p. A shell may have gaps between its marks, so its centre is a mean and needn't be a level. Weight in a distant band can pull a mark far out, and the centre too.", "Densities of states are of both spins, and are converged to about 5%, except beside narrow peaks and in dips. Those at the Fermi level are averaged over about 0.1 eV, so beside a steep edge they take in its tail.", "The rest of the states lies in shells that aren't named, such as most elements' outer s, or in no orbital, as between the atoms. Most metals' empty p shells aren't projected on, so their neighbours' counts and shares take in part of that weight.", "These states are calculated without spin–orbit coupling, which would split Pt 5d."], "caution": "The crystal's structure or ground state is in some doubt; see the notes after the results.", "structure": {"cell": {"a": 5.152, "b": 3.934, "c": 5.259, "beta": 94.8}, "sites": [["Cu", "2e", 0.1052, 0.25, 0.1216], ["Cu", "2e", 0.6082, 0.25, 0.096], ["Pt", "2e", 0.1771, 0.25, 0.6339], ["Ga", "2e", 0.671, 0.25, 0.6319]], "relaxed_in": "r²SCAN", "starting_structure": "a calculated one from the Alexandria database"}, "values": {"filled_shells": {"Cu 3d": {"electrons_per_atom": 9.8, "centre_eV": -3.12, "lower_mark_eV": -4.7, "upper_mark_eV": -1.9}, "Pt 5d": {"electrons_per_atom": 9.1, "centre_eV": -3.93, "lower_mark_eV": -6.0, "upper_mark_eV": -1.8}, "Ga 4s": {"electrons_per_atom": 1.2, "centre_eV": -7.48, "lower_mark_eV": -10.4, "upper_mark_eV": -1.6}, "Ga 4p": {"electrons_per_atom": 2.4, "centre_eV": -4.65, "lower_mark_eV": -8.3, "upper_mark_eV": -0.9}}, "states_at_the_fermi_level_per_eV_per_atom": 0.25, "mean_states_per_eV_per_atom_in_ranges_from_the_fermi_level": {"−1.5 to 0 eV": 0.35, "−0.3 to 0 eV": 0.23, "0 to 0.3 eV": 0.3, "0 to 1.5 eV": 0.28}, "shares_at_the_fermi_level_percent": {"Ga 4p": 31, "Pt 5d": 21, "Cu 3d": 18, "Ga 4s": 5, "the rest": 24}, "states_at_the_fermi_level_per_eV_per_atom_of_its_element": {"Cu 3d": 0.093, "Pt 5d": 0.22, "Ga 4s": 0.054, "Ga 4p": 0.32}}, "ground_state": {"method": "r²SCAN", "program": "our DFT code", "energy_above_hull_meV_per_atom": 40, "magnetic_order": "none"}, "notes_on_the_results": {"notes": ["Within 1.5 eV of the Fermi level the density of states, per eV and atom and averaged over about 0.1 eV, is highest (0.67) at the lower end of that range. Within 1.5 eV of the Fermi level it is lowest (0.23) at −0.15 eV.", "The remaining notes are on the crystal's structure and ground state.", "Another structure of this formula, one from Alexandria in space group I-4m2, lies 26 meV per atom below the crystal."]}, "run_times": {"this_property": ["Our DFT code, r²SCAN single point with density of states (8 atoms, 441 k-points, 2,873-point k-mesh for the density of states): 31 s on 16 vCPUs (Intel Xeon)."]}}